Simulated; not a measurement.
{"title": "PH₃(g) → PH₂* + H*, at the two atoms of one dimer (bare Si and bare Si) on Si(001)-2×1, strained by +1.5% in its plane", "sort": "dissociative adsorption", "process": "epitaxy on Si from the vapour, or its doping, pretreatment or contamination", "equation": "PH₃(g) → PH₂* + H*", "surface": "Si(001)-2×1, strained by +1.5% in its plane: rows of dimers, eight to a cell. It is clean. The site is the two atoms of one dimer (Si and Si), which are bare. In the equation, * marks a group on the surface.", "molecules": ["phosphine"], "series": [{"series": "dissociative adsorption, as the strain changes (reaction: PH₃(g) → PH₂* + H*; crystal: Si; face: (001)-2×1; cover of the other sites: none; at the two atoms of one dimer (bare Si and bare Si))", "what_changes": "the strain", "here": "strained by +1.5% in its plane"}, {"series": "dissociative adsorption, as the reaction changes (crystal: Si; face: (001)-2×1; cover of the other sites: none; strain: strained by +1.5% in its plane; at the two atoms of one dimer (bare Si and bare Si))", "what_changes": "the reaction", "here": "PH₃(g) → PH₂* + H*"}, {"series": "dissociative adsorption, as the crystal changes (reaction: PH₃(g) → PH₂* + H*; face: (001)-2×1; cover of the other sites: none; site: the two atoms of one dimer; strain: strained by +1.5% in its plane)", "what_changes": "the crystal", "here": "Si, at the two atoms of one dimer (bare Si and bare Si)"}], "method": {"slab": "The slab has 7 atomic layers, and was built, before its strain, at the bulk's r²SCAN+rVV10 lattice constants. Its lowest two layers are held, as is the underside's ending of H. The top's reconstruction and cover were chosen, and weren't tested against others. For this record DFT relaxed all but the 64 held atoms of the slab's 144 (Si₁₁₂H₃₂), in a periodic cell of 15.61 by 15.61 Å at 90° (2.44 nm²) that is 25 Å high.", "dft": "Plane-wave PAW DFT in our DFT code, with a cutoff of 510 eV (around which the plane waves fade out), the single k-point (0.25, 0.25), Gaussian smearing of 0.02 eV and a dipole correction. Each gas is one molecule in a box, at the same cutoff. Structures were converged on r²SCAN+rVV10's own forces, to 0.03 eV/Å unless a doubt says otherwise, by our optimiser, in which a learned potential only chooses the next point. Each energy is then a single point with a search for lower electronic states, magnetic ones included. The values in HSE06-D3(BJ), rev-vdW-DF2 and RPBE are such single points on r²SCAN+rVV10's structures, and not those methods' own minima or saddles. RPBE has no dispersion term, so can put a state that dispersion binds, as it does a large adsorbed molecule, far too high.", "search": "Paths were searched with the potential PET-MAD (PET-MAD-S 1.6, learned from r²SCAN without spin), with D3(BJ) added. From 2 choices of reacting atoms it relaxed 206 poses with the bonds half made, tried to climb from 18 of them to saddles, and drove the bonds from 20 other starts, and found 29 paths, repeats included. Some of those tries were on this slab with its other bare atoms of group IV capped by H, since the potential can let them catch the fragments. A saddle from there was only a first guess on the bare slab. 2 of the lowest paths were then tried in DFT. The record gives one that runs downhill from the gas if there is one, and otherwise the lowest, preferring those without side reactions. Each saddle has a negative curvature in DFT, and was followed down on both sides. A lower path, or another reaction altogether, may exist. Any barrier between the gas and the path's start wasn't searched for in DFT.", "zero_point_terms": "They are harmonic, from the vibrations of 10 atoms at and around the reacting bonds, with all the others held. Each is for r²SCAN+rVV10's own states, and needn't suit a method whose value is between others.", "warnings": "The optimiser's points go through the program's interface for dynamics, which can warn of a trajectory's energy whenever the search jumps to an unrelated structure. A real change of electronic state at a given structure shows against its single point, and is then listed as a doubt."}, "known_errors": ["This sort of step missed our check against measurements. Against 3 measured activation energies of hydrides' and HCl's sticking on Si(001) and Ge(001), with zero-point terms added and the lowest of our mechanisms for each, r²SCAN+rVV10 was off by 0.33 eV on average (98% of their mean size), and too low in each. On the same structures the error was 0.26 eV (77%) in HSE06-D3(BJ), 0.21 eV (62%) in rev-vdW-DF2, 0.19 eV (57%) in RPBE. An apparent activation energy of sticking is only a rough measure of the saddle's energy from the gas.", "In 94 random steps of this kind, a second search with two to four times the tries found a path more than 0.1 eV lower, or one with no barrier, in 6, where barriers averaged 1.0 eV. Six slower ones hadn't ended, and neither search can find a mechanism that wasn't among its routes.", "On our structures, mostly of non-metals, VASP's single points repeated 133 of r²SCAN+rVV10's barriers to 0.008 eV on average (1% of their mean size), and 159 reaction energies to 0.012 eV (1%). A finer k-mesh moved such values by under 0.01 eV on average (under 1%), and by 0.17 eV at most.", "Energies are electronic ones, extrapolated to no smearing, with no zero-point, thermal or entropy terms and no spin–orbit coupling. They hold for this slab and coverage, and the slab's size wasn't varied for this case."], "reacting_bonds": {"site_and_mechanism": "PH₂ goes to a surface Si atom and H to the other", "bonds_to_form": ["P145–Si11", "H146–Si12"], "bonds_to_break": ["P145–H146"]}, "outcome": "One saddle was found on the path.", "values": [{"quantity": "barrier", "definition": "The energy of the saddle less that of the path's start.", "eV": {"r²SCAN+rVV10": 0.68, "HSE06-D3(BJ)": 0.75, "rev-vdW-DF2": 0.65, "RPBE": 0.63}, "agreement": "The slab's 3 methods with dispersion span 0.10 eV, or 15% of r²SCAN+rVV10's value.", "zero_point_term_to_add_eV": {"r²SCAN+rVV10": -0.1}}, {"quantity": "saddle's energy from the gas", "definition": "The energy of the saddle less that of the reactants apart. It's negative where the saddle lies below the gas's level.", "eV": {"r²SCAN+rVV10": -0.62, "HSE06-D3(BJ)": -0.66, "rev-vdW-DF2": -0.49, "RPBE": -0.1}, "agreement": "The slab's 3 methods with dispersion agree on the sign, and span 0.17 eV, or 27% of r²SCAN+rVV10's value. RPBE, without dispersion, has the same sign as r²SCAN+rVV10.", "zero_point_term_to_add_eV": {"r²SCAN+rVV10": 0.0}}, {"quantity": "reverse barrier", "definition": "The energy of the saddle less that of the path's end.", "eV": {"r²SCAN+rVV10": 1.8, "HSE06-D3(BJ)": 1.79, "rev-vdW-DF2": 1.7, "RPBE": 1.7}, "agreement": "The slab's 3 methods with dispersion span 0.10 eV, or 6% of r²SCAN+rVV10's value.", "zero_point_term_to_add_eV": {"r²SCAN+rVV10": -0.06}}, {"quantity": "adsorption energy", "definition": "The energy of the path's start less that of the reactants apart. It's negative where the gas binds. In that state Si11–P145 formed already, though none of the step's bonds has parted. Only places near the reacting sites were searched.", "eV": {"r²SCAN+rVV10": -1.3, "HSE06-D3(BJ)": -1.41, "rev-vdW-DF2": -1.14, "RPBE": -0.73}, "agreement": "The slab's 3 methods with dispersion agree on the sign, and span 0.27 eV, or 21% of r²SCAN+rVV10's value. RPBE, without dispersion, has the same sign as r²SCAN+rVV10.", "zero_point_term_to_add_eV": {"r²SCAN+rVV10": 0.1}}, {"quantity": "reaction energy", "definition": "The energy of the path's end less that of the reactants apart. It's negative where the step releases energy. The product is the minimum in which this path ends, and may not be the lowest.", "eV": {"r²SCAN+rVV10": -2.42, "HSE06-D3(BJ)": -2.45, "rev-vdW-DF2": -2.18, "RPBE": -1.8}, "agreement": "The slab's 3 methods with dispersion agree on the sign, and span 0.27 eV, or 11% of r²SCAN+rVV10's value. RPBE, without dispersion, has the same sign as r²SCAN+rVV10.", "zero_point_term_to_add_eV": {"r²SCAN+rVV10": 0.06}}], "rate_constants": {"about": "log₁₀ of rates in s⁻¹ over one saddle at one site, by harmonic transition-state theory. Each takes its method's energies, and r²SCAN+rVV10's quantum vibrations of the atoms that the zero-point terms cover, with those under 50 cm⁻¹ raised to that. The spread is that of the methods with dispersion. It isn't the whole error, since tunnelling, other paths, anharmonic motion and the other atoms' entropy are left out. None is given where a barrier is too low for the theory, or from a molecule that the method binds by under 3kT. They haven't been checked against measurements, and aren't rates of growth or etching.", "tables": [{"of": "From the gas over the saddle. It's for a free site and an ideal gas at 1 Torr, and holds while adsorbed molecules mostly desorb again. None is given where they would mostly fill the site.", "rates": [{"celsius": 800, "log10_per_second": {"r²SCAN+rVV10": null, "HSE06-D3(BJ)": null, "rev-vdW-DF2": 4.5, "RPBE": 2.7}}, {"celsius": 1000, "log10_per_second": {"r²SCAN+rVV10": null, "HSE06-D3(BJ)": null, "rev-vdW-DF2": 4.2, "RPBE": 2.7}}]}, {"of": "From the path's start over the saddle. The molecule can desorb instead, so this doesn't rank gases by how readily they react.", "rates": [{"celsius": 400, "log10_per_second": {"r²SCAN+rVV10": 8.1, "HSE06-D3(BJ)": 7.5, "rev-vdW-DF2": 8.3, "RPBE": 8.5}, "spread_in_decades": 0.8}, {"celsius": 600, "log10_per_second": {"r²SCAN+rVV10": 9.1, "HSE06-D3(BJ)": 8.7, "rev-vdW-DF2": 9.3, "RPBE": 9.4}, "spread_in_decades": 0.6}, {"celsius": 800, "log10_per_second": {"r²SCAN+rVV10": 9.8, "HSE06-D3(BJ)": 9.4, "rev-vdW-DF2": 9.9, "RPBE": 10.0}, "spread_in_decades": 0.5}, {"celsius": 1000, "log10_per_second": {"r²SCAN+rVV10": 10.2, "HSE06-D3(BJ)": 9.9, "rev-vdW-DF2": 10.3, "RPBE": 10.4}, "spread_in_decades": 0.4}]}, {"of": "Backwards from the path's end over the saddle.", "rates": [{"celsius": 400, "log10_per_second": {"r²SCAN+rVV10": -0.3, "HSE06-D3(BJ)": -0.2, "rev-vdW-DF2": 0.5, "RPBE": 0.5}, "spread_in_decades": 0.8}, {"celsius": 600, "log10_per_second": {"r²SCAN+rVV10": 2.7, "HSE06-D3(BJ)": 2.8, "rev-vdW-DF2": 3.3, "RPBE": 3.3}, "spread_in_decades": 0.6}, {"celsius": 800, "log10_per_second": {"r²SCAN+rVV10": 4.6, "HSE06-D3(BJ)": 4.7, "rev-vdW-DF2": 5.1, "RPBE": 5.1}, "spread_in_decades": 0.5}, {"celsius": 1000, "log10_per_second": {"r²SCAN+rVV10": 5.9, "HSE06-D3(BJ)": 6.0, "rev-vdW-DF2": 6.3, "RPBE": 6.3}, "spread_in_decades": 0.4}]}]}, "notes": ["HSE06-D3(BJ)'s values are less sure, since the program warned of the surface before the step, the path's start, the saddle and the path's end (dispersion reference change)."], "states": {"about": "All of these are r²SCAN+rVV10's, unless a key names another method. An atom's number is its place in the cell, and a bonded neighbour is any atom within about 1.3 times the sum of the covalent radii, which at a saddle can be a mere contact. Energies count from the surface before the step, with any arriving gas far away. An imaginary wavenumber is from DFT's curvature along a direction that the optimiser's model gave, so its size is a lower limit. Stiff vibrations are the harmonic ones above 1300 cm⁻¹, of the atoms around the reacting bonds alone. Bader's charges are left out where their basins were doubtful, and on a slab with covalent bonds between like atoms, where their signs can mislead. Löwdin's are on another scale, and are too positive by the electrons that their orbitals miss, as their mean shows. A slab's gap and edges are those of the whole thin slab at its k-points, surface states and underside included, so they aren't the material's own. Those points omit Γ, so they can overstate even the slab's gap, and serve only to compare states. Where a molecule has no bound empty level, its LUMO is a state of its box. The dipole is the whole cell's, and is positive where its positive end is on top.", "in_order": [{"state": "the surface before the step", "is": "a minimum", "bonded_neighbours_Å": {"Si11": "Si12 2.33, Si27 2.35, Si23 2.35", "Si12": "Si11 2.33, Si24 2.39, Si28 2.39"}, "loewdin_charges_e": {"Si11": 0.23, "Si12": -0.12, "mean of all atoms": 0.04}, "gap_eV": {"r²SCAN+rVV10": 0.42, "HSE06-D3(BJ)": 0.79}, "band_edges_from_the_vacuum_eV": {"r²SCAN+rVV10": {"highest_filled": -5.27, "lowest_empty": -4.85}, "HSE06-D3(BJ)": {"highest_filled": -5.43, "lowest_empty": -4.64}}, "dipole_e_Å": -0.34}, {"state": "the arriving gas", "is": "a molecule of PH₃", "lengths_Å": {"P145–H146": 1.42}, "stiff_vibrations_per_cm": [2395, 2403, 2405], "bonded_neighbours_Å": {"P145": "H146 1.42, H147 1.42, H148 1.42", "H146": "P145 1.42"}, "loewdin_charges_e": {"P145": 0.06, "H146": 0.04, "mean of all atoms": 0.05}, "homo_lumo_gap_eV": {"r²SCAN+rVV10": 6.77, "HSE06-D3(BJ)": 6.92}}, {"state": "the path's start", "is": "a minimum", "energy_eV": -1.3, "lengths_Å": {"P145–Si11": 2.29, "H146–Si12": 4.02, "P145–H146": 1.41}, "stiff_vibrations_per_cm": [2400, 2456, 2469], "bonded_neighbours_Å": {"Si11": "P145 2.29, Si27 2.38, Si23 2.38, Si12 2.43", "Si12": "Si28 2.41, Si24 2.41, Si11 2.43", "P145": "H148 1.41, H146 1.41, H147 1.41, Si11 2.29", "H146": "P145 1.41"}, "loewdin_charges_e": {"Si11": 0.1, "Si12": -0.2, "P145": 0.47, "H146": 0.08, "mean of all atoms": 0.04}, "gap_eV": {"r²SCAN+rVV10": 0.46, "HSE06-D3(BJ)": 0.83}, "dipole_e_Å": 0.2}, {"state": "the saddle", "is": "a saddle", "energy_eV": -0.62, "lengths_Å": {"P145–Si11": 2.28, "H146–Si12": 2.05, "P145–H146": 1.57}, "angles_deg": {"H146–P145–Si11": 87, "P145–H146–Si12": 115}, "imaginary_wavenumber_per_cm": 917, "stiff_vibrations_per_cm": [1500, 2303, 2447], "bonded_neighbours_Å": {"Si11": "P145 2.28, Si27 2.36, Si23 2.37, Si12 2.42", "Si12": "Si28 2.39, Si24 2.39, Si11 2.42", "P145": "H148 1.41, H147 1.43, H146 1.57, Si11 2.28", "H146": "P145 1.57"}, "loewdin_charges_e": {"Si11": 0.09, "Si12": -0.13, "P145": 0.29, "H146": 0.06, "mean of all atoms": 0.04}, "gap_eV": {"r²SCAN+rVV10": 0.48, "HSE06-D3(BJ)": 0.85}, "dipole_e_Å": 0.07}, {"state": "the path's end", "is": "a minimum", "energy_eV": -2.42, "lengths_Å": {"P145–Si11": 2.27, "H146–Si12": 1.49, "P145–H146": 3.77}, "stiff_vibrations_per_cm": [2164, 2343, 2361], "bonded_neighbours_Å": {"Si11": "P145 2.27, Si27 2.38, Si23 2.38, Si12 2.41", "Si12": "H146 1.49, Si28 2.37, Si24 2.37, Si11 2.41", "P145": "H148 1.42, H147 1.43, Si11 2.27", "H146": "Si12 1.49"}, "loewdin_charges_e": {"Si11": 0.14, "Si12": 0.17, "P145": 0.0, "H146": -0.04, "mean of all atoms": 0.04}, "gap_eV": {"r²SCAN+rVV10": 0.48, "HSE06-D3(BJ)": 0.85}, "dipole_e_Å": -0.3}]}, "structures": {"about": "Positions in Å of the reacting groups and the atoms that hold them, with the vacuum along +z. The slab is periodic in its plane, so two bonded atoms may be printed a cell apart. The minima and saddles are r²SCAN+rVV10's.", "the path's start": "Si11 8.69 7.80 14.65; Si12 11.05 7.80 15.21; Si23 7.94 5.77 13.67; Si24 11.58 5.98 13.73; Si27 7.94 9.84 13.67; Si28 11.58 9.63 13.73; P145 7.67 7.80 16.70; H146 7.96 6.70 17.53; H147 6.25 7.79 16.68; H148 7.95 8.90 17.53", "the saddle": "Si11 8.56 7.80 14.70; Si12 10.96 7.81 15.04; Si23 7.92 5.76 13.69; Si24 11.58 5.93 13.70; Si27 7.92 9.84 13.70; Si28 11.60 9.68 13.71; P145 8.58 7.67 16.97; H146 10.12 7.39 16.87; H147 7.47 7.18 17.72; H148 8.65 9.00 17.43", "the path's end": "Si11 8.47 7.80 14.88; Si12 10.88 7.80 14.90; Si23 7.93 5.81 13.70; Si24 11.58 5.89 13.68; Si27 7.93 9.79 13.70; Si28 11.58 9.71 13.68; P145 7.73 7.65 17.03; H146 11.43 7.81 16.29; H147 6.36 7.73 16.64; H148 7.83 9.05 17.27"}, "run_times": ["relaxations with the learned potential PET-MAD and D3(BJ) (144 atoms): 79 s on 8 vCPUs (AMD EPYC).", "r²SCAN+rVV10 relaxation in our DFT code, with the learned potential PET-MAD choosing the steps, 5 runs (144 to 148 atoms): 87 to 335 s each on 16 vCPUs (AMD EPYC, Intel Xeon).", "r²SCAN+rVV10 single point in our DFT code, with a search for lower electronic states, 8 runs (144 to 148 atoms): 149 to 232 s each on 16 vCPUs (AMD EPYC).", "search for the step's paths with the learned potential PET-MAD and D3(BJ), 2 runs (148 to 162 atoms): 2,939 to 5,403 s each on 16 vCPUs (AMD EPYC, Intel Xeon).", "r²SCAN+rVV10 relaxation of a molecule in our DFT code, with the learned potential PET-MAD choosing the steps, 2 runs (4 atoms): 12 to 22 s each on 8 vCPUs (AMD EPYC).", "r²SCAN+rVV10 single point of a molecule in our DFT code, with a search for lower electronic states (4 atoms): 16 s on 8 vCPUs (AMD EPYC).", "r²SCAN+rVV10 search for saddles and their ends in our DFT code, with the learned potential PET-MAD choosing the steps (148 atoms): 868 s on 16 vCPUs (AMD EPYC).", "rev-vdW-DF2 single point of a molecule in our DFT code, with a search for lower electronic states (4 atoms): 9 s on 8 vCPUs (AMD EPYC).", "RPBE single point of a molecule in our DFT code, with a search for lower electronic states (4 atoms): 6 s on 8 vCPUs (AMD EPYC).", "HSE06-D3(BJ) single point of a molecule in our DFT code, with a search for lower electronic states (4 atoms): 10 s on 8 vCPUs (AMD EPYC).", "rev-vdW-DF2 single point in our DFT code, with a search for lower electronic states (144 atoms): 112 s on 16 vCPUs (AMD EPYC).", "RPBE single point in our DFT code, with a search for lower electronic states (144 atoms): 58 s on 16 vCPUs (AMD EPYC).", "HSE06-D3(BJ) single point in our DFT code, with a search for lower electronic states (144 atoms): 27 s on one H200.", "rev-vdW-DF2 single points on 3 structures in our DFT code, with a search for lower electronic states (148 atoms): 290 s on 16 vCPUs (AMD EPYC).", "RPBE single points on 3 structures in our DFT code, with a search for lower electronic states (148 atoms): 238 s on 16 vCPUs (Intel Xeon).", "HSE06-D3(BJ) single points on 3 structures in our DFT code, with a search for lower electronic states (148 atoms): 67 s on one H200.", "r²SCAN+rVV10 force constants by finite differences in our DFT code, 4 runs (144 to 148 atoms): 486 to 941 s each on 16 vCPUs (AMD EPYC).", "r²SCAN+rVV10 force constants by finite differences in our DFT code (4 atoms): 36 s on 8 vCPUs (AMD EPYC)."]}